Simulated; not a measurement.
{"formula": "ScRuAl2", "space_group": "P2_1/m", "property": "orbital make-up of the electronic states", "method": {"name": "r²SCAN, with Löwdin's projections of the states", "program": "our DFT code", "known_error": "In our tests on 61 crystals, our DFT code and VASP agreed within 0.05 eV on a centre and 1 point on a share nine times in ten, but another choice of orbitals often changes a share by 10 to 60% of itself, and typically moves a centre by 0.1 eV, or by 0.3 for an early metal's d and 0.7 for a metal's p."}, "notes": ["Our DFT code projects the states on free atoms' orbitals, made orthogonal by Löwdin's method, and our own script averages over energy, so counts and shares are approximate.", "A shell's centre is the mean energy of the middle 80% of its filled states, over all its element's atoms, and its marks are the means around their 10% and 90% points. Its count includes its share of the bonds, so a formally empty shell has one too.", "Energies are from the Fermi level, and states are counted down to −12 eV, or −17 for Sc 3d and Al 3p. A shell may have gaps between its marks, so its centre is a mean and needn't be a level. Weight in a distant band can pull a mark far out, and the centre too.", "Densities of states are of both spins, and are converged to about 5%, except beside narrow peaks and in dips. Those at the Fermi level are averaged over about 0.1 eV, so beside a steep edge they take in its tail.", "The rest of the states lies in shells that aren't named, such as most elements' outer s, or in no orbital, as between the atoms. Most metals' empty p shells aren't projected on, so their neighbours' counts and shares take in part of that weight.", "The d shell of Sc is wide enough to take in part of the neighbours' states, so its weight in the filled states and at the Fermi level can be too high."], "values": {"filled_shells": {"Sc 3d": {"electrons_per_atom": 1.8, "centre_eV": -2.06, "lower_mark_eV": -4.9, "upper_mark_eV": -0.3}, "Ru 4d": {"electrons_per_atom": 7.6, "centre_eV": -2.39, "lower_mark_eV": -4.2, "upper_mark_eV": -1.0}, "Al 3p": {"electrons_per_atom": 2.2, "centre_eV": -3.1, "lower_mark_eV": -6.5, "upper_mark_eV": -0.6}}, "states_at_the_fermi_level_per_eV_per_atom": 0.43, "mean_states_per_eV_per_atom_in_ranges_from_the_fermi_level": {"−1.5 to 0 eV": 0.59, "−0.3 to 0 eV": 0.5, "0 to 0.3 eV": 0.36, "0 to 1.5 eV": 0.49}, "shares_at_the_fermi_level_percent": {"Al 3p": 31, "Ru 4d": 31, "Sc 3d": 28, "the rest": 10}, "states_at_the_fermi_level_per_eV_per_atom_of_its_element": {"Sc 3d": 0.48, "Ru 4d": 0.53, "Al 3p": 0.26}}, "structure": {"cell": {"a": 4.385, "b": 6.215, "c": 5.157, "beta": 107.89}, "sites": [["Sc", "2e", 0.0522, 0.25, 0.1428], ["Ru", "2e", 0.868, 0.25, 0.6021], ["Al", "4f", 0.406, 0.0461, 0.7211]], "relaxed_in": "r²SCAN", "starting_structure": "a calculated one from the Alexandria database"}, "ground_state": {"method": "r²SCAN", "program": "our DFT code", "energy_above_hull_meV_per_atom": 95, "magnetic_order": "none"}, "notes_on_the_results": {"notes": ["Within 1.5 eV of the Fermi level the density of states, per eV and atom and averaged over about 0.1 eV, is highest (0.91) at the lower end of that range. Within 1.5 eV of the Fermi level it is lowest (0.34) at +0.20 eV."]}, "run_times": {"this_property": ["Our DFT code, r²SCAN single point with density of states (8 atoms, 378 k-points, 2,464-point k-mesh for the density of states): 41 s on 16 vCPUs (Intel Xeon)."]}}